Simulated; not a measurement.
{"film": "amorphous InGaZnO₄ of low density (5.53 g/cm³)", "defect": "one H in an oxygen vacancy", "series": "Single H atoms in oxygen vacancies in amorphous InGaZnO₄ of low density (5.53 g/cm³), from site to site", "method": "Plane-wave PAW DFT in our DFT code, at the one k-point (¼, ¼, ¼) and at the film's own fixed lattice. r²SCAN found the structures, with the middle of a smooth cutoff at 330 eV in the searches and then at 540 eV. HSE06, DD-PBE0 and HISS are single points at those structures, at 510 eV. DD-PBE0 has 1/ε∞ = 0.292 of exact exchange, by the film's calculated ε∞, and HISS is a double range-separated hybrid. An even number of electrons was relaxed without spin, and then tested for a lower magnetic state in r²SCAN, but in the hybrids only at saddles with a narrow gap. \"HSE06, relaxed\" is no single point, but has each structure converged again in HSE06. At each charge DFT relaxed starting structures about the site, and for a full shell that stayed there a learned potential proposed more. The lowest form at the site was taken, which needn't be the lowest in the cell. Where hops were searched, it then settled, step by step, into any lower minimum that it reaches with its electrons kept, either over less than 0.2 eV or, if that minimum is no hop away, by a way no higher than its lowest hop. Values are for the settled form unless they say otherwise. Only forms with the H on metal were searched, and a hydroxyl beside trapped electrons may lie lower. Further electrons count as the defect's if a metal within 4.2 Å of the H has a good share of them, so their trap may be a new bond beside it. Some starts at −1 moved metals or an O by 1 to 3 Å to make room for one, and how fast such a form arises is unknown. The learned potential followed up only the first round of those starts, and only where that gave a new or lower form. A formation energy has the Fermi level at the conduction edge, counts O from ½O₂ and H from ½H₂ at rest, and has Kumagai and Oba's correction for a charge's images. A level (q/q′) is the Fermi level at which those charges tie. Levels are counted from the same method's conduction edge in the perfect cell, with its atoms at rest, so a negative one is in the gap and a positive one in the band. That edge is at Γ, from a 2×2×2 mesh. Electrons that spread over more than a quarter of the atoms are the band's, and give no value. Atoms' shares and charges, lengths and harmonic wavenumbers are r²SCAN's. A free energy adds the ideal gas and three modes for each atom that comes or goes, and no other change in the film's vibrations or edges. To see whether the glass itself had relaxed, each full shell's form was undone, with any missing O put back in the best of up to 25 holes. A form one hop away wasn't, and may include such a gain. It's the end of one of the lowest few hops, and others may end lower. In, Ga and Zn count as bonded to O within 2.65, 2.35 and 2.5 Å, and to H within 2.45, 2.2 and 2.25. A bond to O is broken or made if it passes that by 0.15 Å on both sides. Coordinates are in Å from the O, the vacant site, the H or the middle of two H.", "film's_making": "The film is modelled by 8 cubic, periodic and stoichiometric cells of 168 atoms, with no surface and no hydrogen of their own. A learned potential cooled each from a melt, at 10 K/ps from 1,900 to 700 K, in a swollen box that it then released, which left it less dense, with wider voids. r²SCAN relaxed the cells to zero pressure, though a cube keeps a shear stress of about 1 GPa, and aged them: it put a vacancy (neutral, and +2) or a proton at each O, or a hydride beside each metal atom, relaxed, undid that and relaxed again, and kept any form that was over 0.04 eV lower with no O–O or metal–metal bond. A wider search can still find lower ones. A sputtered or ALD film isn't made so, and its structure may differ.", "known_errors": "At 34 sites r²SCAN's search was repeated with twice the effort and another seed. Of their 60 forms, 49 kept their energy within 0.05 eV. Seven came out lower, by up to 0.4 eV (about 30% of r²SCAN's gap), and four higher, by up to 0.75. Forms in five compositions were relaxed again in cells eight times as large, in r²SCAN at the lower cutoff and with no new search. Some bare vacancies then gave their electrons to the band, and fell by 0.4 to 1.5 eV (30% of r²SCAN's gap or more), so the small cell can hold forms that a film wouldn't. They were all three neutral ones whose filled level lay within 0.3 eV of the conduction edge, three of 13 from there to 0.7, and seven of nine at +1 within 0.6, but none of 13 deeper forms. With electrons kept at the defect, 39 levels moved by 0.05 eV (root mean square; 4% of that gap), and 81 formation energies by 0.06, but 20 others, in which more than five atoms move over 0.5 Å, by 0.18 (15%). At the same structures, 16 r²SCAN levels differed in VASP by 0.04 eV, and 40 formation energies by 0.07 (root mean squares; 3 and 5% of the gap). From each method's conduction edge, 29 levels lay on average 0.57 eV higher in r²SCAN than in the RPA with G₀W₀'s edge, and 0.40 higher in HSE06 (19 and 14% of G₀W₀'s gap). DD-PBE0's and HISS's differed from the RPA's by 2 and 5% of it (root mean squares), though their gaps are 17% wider. Those tests were made before starts that rearrange the film were added at −1. With about twice the starts, that form's energy then stayed within 0.05 eV at 11 of 16 sites, fell at two, by up to 0.7 eV (about half of r²SCAN's gap), and rose at three, by up to 0.5. In cells eight times as large, 20 forms with two electrons trapped beside one H were relaxed again too. Five of the nine whose filled level lay over r²SCAN's conduction edge or within 0.3 eV of it gave them to the band, but none of 11 deeper ones. With their electrons kept, their levels moved by 0.05 eV (root mean square; 3% of r²SCAN's gap). ", "lab_check": "We found no measured thermodynamic level or formation energy of this defect in an amorphous film, so those and their trends with composition are unchecked. In crystalline ZnO, r²SCAN makes H on an O site a shallow donor, as is observed. Five of hydrogen's harmonic wavenumbers in crystalline ZnO and In₂O₃ were 5.3% from measured ones in r²SCAN (root mean square, with the stretches' anharmonicity taken out), which just misses our bar of 5%. This defect's two were 8% low and 5% high. HSE06's gap of amorphous InGaZnO₄ is 21% under measured ones, and DD-PBE0's and HISS's are 8 to 9% over.", "cell": {"atoms": "In24 Ga24 Zn24 O96", "side_Å": 12.94, "film's_density_g/cm³": 5.53}, "site": "cell 2, site 116 (In2GaZn), an O that was chosen at random, apart from its cell's others", "that_O_in_the_perfect_film": {"its_metals_(and_how_many_O_each_has)": "Zn at 1.82 Å (3 O), Ga at 1.90 Å (4 O), In at 2.21 Å (6 O), In at 2.49 Å (6 O)", "Bader_charge_e": -1.29, "electron's_potential_energy_over_the_mean_at_O_eV": -0.52, "atoms_within_3.5_Å_xyz": "O 0.00 0.00 0.00; Zn -1.14 -1.30 -0.58; Ga 0.20 0.39 1.85; In 0.90 1.86 -0.78; In 2.08 -1.35 0.20; O 0.69 2.14 1.51; O 1.63 -0.73 2.13; O 2.72 0.64 -0.50; O -1.63 -2.36 1.12; O 2.09 -1.50 -1.89; O -1.13 0.12 3.07; O 0.24 1.56 -2.89; O 0.99 -3.21 0.34"}, "cell's_gap_eV": {"r²SCAN": 1.25, "HSE06": 2.41, "DD-PBE0": 3.51, "HISS": 3.3, "HSE06, relaxed": 2.49}, "calculated_static_permittivity_in_the_correction": 11.0, "charges": [{"charge": "+1", "starting_structures": "24", "hydrogen_is": "H on metal", "hydrogen": [{"nearest_O_Å": 2.572, "its_metals": "Ga at 1.65 Å (3 O), In at 2.27 Å (5 O)", "Bader_charge_e": -0.45}], "from_the_chosen_site_Å": 0.37, "film's_change": {"furthest_move": "Zn by 2.51 Å", "move_over_0.5_Å": "1 Zn and 1 O", "bonds_broken": "1 Ga–O and 1 Zn–O", "bonds_made": "3 Zn–O"}, "atoms_within_3.5_Å_xyz": "H 0.00 0.00 0.00; Ga 0.37 0.17 1.60; In 1.21 1.72 -0.86; O 0.98 1.93 1.38; O 1.78 -0.96 1.91; In 2.43 -1.66 0.09; O 2.94 0.42 -0.58; O -0.83 -0.05 2.96; O -1.33 -2.59 1.02; O 0.53 1.38 -2.94; O -0.41 3.21 -0.86; Zn -2.41 -1.39 2.12", "H's_wavenumbers_cm⁻¹": [1565, 758, 622], "formation_energy_eV": {"r²SCAN": 3.17, "HSE06": 3.22, "DD-PBE0": 3.71, "HISS": 3.81, "HSE06, relaxed": 3.25}, "of_which_the_images'_correction_in_r²SCAN_eV": 0.08, "to_add_for_a_free_energy_eV": {"for its H, against 0.05 bar of H₂": {"100 °C": 0.3}, "note": "Those two gases can't be in equilibrium together. In H₂, water sets a far lower potential for O, which wasn't calculated."}}, {"charge": "0", "starting_structures": "11, of which 6 gave electrons to the conduction band", "hydrogen_is": "H on metal", "hydrogen": [{"nearest_O_Å": 2.81, "its_metals": "Zn at 1.60 Å (2 O), In at 2.01 Å (5 O)", "Bader_charge_e": -0.36}], "trapped_electrons": {"of_the_highest_filled_level": "In with 3 O has 28% (and gains 0.65 e), Zn with 2 O has 12% (and gains 0.27 e)", "closest_of_those_metals": "In–Zn at 2.74 Å, against 3.76 in the perfect film"}, "from_the_chosen_site_Å": 0.75, "film's_change": {"furthest_move": "Ga by 2.48 Å", "move_over_0.5_Å": "1 Ga, 2 In, 2 O and 2 Zn", "bonds_broken": "3 In–O, 3 Ga–O and 2 Zn–O", "bonds_made": "3 In–O, 2 Ga–O and 1 Zn–O"}, "trapped_electrons'_Kohn–Sham_level_eV": {"r²SCAN": -0.81, "HSE06": -1.53, "DD-PBE0": -2.54, "HISS": -2.18, "HSE06, relaxed": -1.41}, "formation_energy_eV": {"r²SCAN": 5.19, "HSE06": 5.01, "DD-PBE0": 5.04, "HISS": 5.26, "HSE06, relaxed": 4.99}}, {"charge": "−1", "starting_structures": "72, of which 31 gave electrons to the conduction band, 5 went to another place or bonding and 4 trapped their charge elsewhere in the film", "hydrogen_is": "H on metal", "hydrogen": [{"nearest_O_Å": 2.672, "its_metals": "Zn at 1.75 Å (2 O), In at 1.80 Å (5 O)", "Bader_charge_e": -0.41}], "trapped_electrons": {"of_the_highest_filled_level": "In with 3 O has 24% (and gains 0.92 e), Zn with 2 O has 15% (and gains 0.37 e)", "closest_of_those_metals": "In–Zn at 2.54 Å, against 3.76 in the perfect film"}, "from_the_chosen_site_Å": 1.14, "film's_change": {"furthest_move": "Ga by 2.51 Å", "move_over_0.5_Å": "1 Ga, 2 In, 2 O and 2 Zn", "bonds_broken": "3 In–O, 3 Ga–O and 2 Zn–O", "bonds_made": "3 In–O, 2 Ga–O and 3 Zn–O"}, "atoms_within_3.5_Å_xyz": "H 0.00 0.00 0.00; Zn -1.44 -0.37 -0.92; In 1.62 -0.73 -0.26; O 0.50 -2.61 -0.29; O -2.08 -1.64 0.52; O 2.29 0.18 1.73; O 2.58 1.37 -0.70; O 1.71 -0.63 -2.39; Ga 2.10 1.93 1.06; O -1.67 0.71 2.49; Ga -0.77 -2.80 1.08; O 0.54 2.83 1.18; In -1.60 1.98 -1.88; Zn 1.34 -1.03 2.96", "H's_wavenumbers_cm⁻¹": [1610, 936, 588], "trapped_electrons'_Kohn–Sham_level_eV": {"r²SCAN": -0.52, "HSE06": -1.21, "DD-PBE0": -2.2, "HISS": -1.79, "HSE06, relaxed": -1.21}, "formation_energy_eV": {"r²SCAN": 4.85, "HSE06": 4.37, "DD-PBE0": 3.94, "HISS": 4.29, "HSE06, relaxed": 4.32}, "of_which_the_images'_correction_in_r²SCAN_eV": 0.09, "to_add_for_a_free_energy_eV": {"note": "Those two gases can't be in equilibrium together. In H₂, water sets a far lower potential for O, which wasn't calculated."}}], "level_(+1/−1)_from_the_conduction_edge_eV": {"r²SCAN": 0.84, "HSE06": 0.58, "DD-PBE0": 0.12, "HISS": 0.24, "HSE06, relaxed": 0.53}, "stable_charge_at_the_conduction_edge,_before_any_hop": {"r²SCAN": "+1", "HSE06": "+1", "DD-PBE0": "+1", "HISS": "+1", "HSE06, relaxed": "+1"}, "those_methods_agree_on_it": true, "formation_energy_of_this_site's_vacancy_with_no_H,_before_any_settling_elsewhere,_by_charge_eV": {"+2": {"r²SCAN": 3.97, "HSE06": 4.22, "DD-PBE0": 5.2, "HISS": 5.26, "HSE06, relaxed": 4.28}, "0": {"r²SCAN": 3.98, "HSE06": 3.82, "DD-PBE0": 3.9, "HISS": 4.24, "HSE06, relaxed": 3.82}}, "energy_of_filling_it_from_H₂,_for_each_H,_with_electrons_at_the_conduction_edge_eV": {"from charge 0 to +1": {"r²SCAN": -0.81, "HSE06": -0.6, "DD-PBE0": -0.2, "HISS": -0.42, "HSE06, relaxed": -0.57}, "from charge +2 to +1": {"r²SCAN": -0.8, "HSE06": -1.0, "DD-PBE0": -1.49, "HISS": -1.44, "HSE06, relaxed": -1.03}}, "notes": ["At charge +1, the film doesn't go back once the defect is undone, but in r²SCAN stays 0.25 eV over where it began.", "At charge −1, the film doesn't go back once the defect is undone, but in r²SCAN stays 1.83 eV over where it began."], "note_on_the_runs": "A run of rough relaxations has up to four, with the time of all and the steps of the longest.", "run_times": ["rough r²SCAN relaxations of a search, in our DFT code, 20 runs (168 atoms): 51 to 900 s each on 8 vCPUs (AMD EPYC, Intel Xeon).", "relaxations with a learned potential, and not DFT, 2 runs (168 atoms): 6 to 8 s each on one shared H100.", "rough r²SCAN relaxations of a search, in our DFT code, 34 runs (168 atoms): 103 to 2,746 s each on 4 vCPUs (AMD EPYC, Intel Xeon).", "r²SCAN relaxation and single point, in our DFT code, 6 runs (168 atoms): 185 to 617 s each on 8 vCPUs (AMD EPYC, Intel Xeon).", "single points in HSE06, DD-PBE0, HISS, with the search for lower states, in our DFT code, 2 runs (168 atoms): 43 to 53 s each on one H200.", "HSE06 relaxation and single point, in our DFT code, 2 runs (168 atoms): 19 to 25 s each on one H200.", "r²SCAN force constants by finite differences, in our DFT code, 3 runs (168 atoms): 219 to 423 s each on 8 vCPUs (AMD EPYC, Intel Xeon).", "single points in HSE06, DD-PBE0, HISS, with the search for lower states, in our DFT code, 2 runs (168 atoms): 41 to 137 s each on one H100.", "HSE06 relaxation and single point, in our DFT code, 2 runs (168 atoms): 30 to 64 s each on one H100.", "the molecule O₂ in each method, in our DFT code (2 atoms): 229 s on 8 vCPUs (AMD EPYC).", "the molecule H₂ in each method, in our DFT code (2 atoms): 53 s on one H200.", "single points in r²SCAN, HSE06, DD-PBE0, HISS, with the search for lower states, in our DFT code (168 atoms): 119 s on one H200.", "single points in HSE06, with the search for lower states, in our DFT code (168 atoms): 36 s on one H200."]}